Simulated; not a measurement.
{"material": "amorphous SiO₂/largely crystalline HfO₂ with an oxide layer of 75% Mo and 25% Dy", "family": "dipole layers between amorphous silica and largely crystalline hafnia", "design": {"dopant": "Mo", "codopant": "Dy", "share": 25}, "added_cations_1e14_per_cm2": {"Dy": 1.81, "Mo": 5.44}, "method": "Learned potentials made this structure. NEP89 quenched the two films, and PET-MAD relaxed them, and then, with every mass set to 25 u, melted the middle of the stack at 5000 K, held it at 3200 K for 4.5 ps, cooled it to 1400 K in 9 ps and then to 100 K, and relaxed it. r²SCAN in our DFT code at 500 eV (PAW, Γ point, dipole correction) then relaxed it for up to 12 steps, towards 0.12 eV/Å. Atoms tagged 0 stayed where the potentials put them, and those tagged 2 moved as one body. The undoped stacks' and crystalline oxides' values were calculated beforehand in our DFT code, with the same PAW files. A threshold shift is the vacuum step of a blank, which is the same stack with a layer of HfO₂, less this stack's. The learned potential is poor for open 4f shells, so it melted Y in place of Dy, and only the DFT relaxation tells the two apart. There Dy is trivalent, with its 4f electrons held in the core, so their levels are left out of the gap.", "check_against_measurements": "This method missed its check: for six elements, differences between mean shifts were 0.32 V off, where 0.25 was allowed and predicting no change gives 0.44. That supports a large change's direction, and not its size. The other quantities are unchecked. Measured with Dy alone, in other stacks: about −0.25 V from a 1 nm cap, of which an unknown share reached the interface (Van Elshocht et al., Journal of Vacuum Science and Technology B 27, 209, 2009). No measured shift was compared for Mo.", "limits": "There is no silicon channel, gate metal or fixed charge, and the layer was put at the interface by hand. The potentials have no explicit long-range electrostatics. PET-MAD's energies favour large dipoles more than r²SCAN's do, so it probably exaggerates differences between layers. The slab's free faces can set its gap. The melt's height is fixed by an assumed volume for each oxide, which the added thickness mostly repeats.", "note": "This is one small glass. Its step scatters from glass to glass by 0.6 to 1.2 V, depending on the layer, so only the mean of many is a prediction. A state's shares are as our DFT code divides it among the atoms, and another division would give other shares.", "caution": "Some of these results are doubtful; see the notes after them.", "zero_of_the_shifts": "The blank only adds HfO₂ to HfO₂, which should shift nothing, yet its vacuum step lies 0.26 ± 0.05 V from that of the stack with no layer, for an unknown cause. So the zero of these shifts is unsure by about that much, and those from the blank were mostly more negative than the measured ones. This layer's mean shift is negative from the blank and positive from the stack with no layer, so the calculation doesn't show which way it moves a threshold.", "threshold_shift_of_all_cells_V": {"mean": -0.153, "standard_error": 0.077, "cells": 123, "mean_from_the_stack_with_no_layer": 0.105}, "r2SCAN": {"vacuum_step_hafnia_less_silica_eV": -1.439, "slab_gap_eV": 1.825, "highest_filled_state_shares": {"Si": 0.0, "O": 0.95, "Hf": 0.05, "Dy": 0.0, "Mo": 0.0}, "lowest_empty_state_shares": {"Si": 0.0, "O": 0.35, "Hf": 0.04, "Dy": 0.0, "Mo": 0.6}, "threshold_shift_V": -0.166, "largest_force_left_eV_per_angstrom": 0.202, "dopants": {"Dy": {"effective_coordination_number": 5.16, "oxygen_bond_angstrom": 2.235, "share_of_its_oxygens_on_Si": 0.27, "share_of_its_oxygens_on_Hf": 0.55}, "Mo": {"effective_coordination_number": 4.25, "oxygen_bond_angstrom": 1.805, "share_of_its_oxygens_on_Si": 0.12, "share_of_its_oxygens_on_Hf": 0.65}}, "Si_O_Si_bridges": 42, "oxygens_on_one_Si": 12, "O_O_bonds": 0}, "structure_from_the_learned_potentials": {"cell_angstrom": [10.5, 10.5, 31.0], "elements": "Si Si O O Si O O Si O Si Si Si O O O O Si Si O O O O Si O O O O O Si O Si O O O O O Si O Si O Si O O O O O O O O O Si O Si Si Si Si O Si O O O O O Si Si O O O O O O Si O Hf O Hf O O O O O O O O O Hf O Hf Hf O O O O O O Hf Hf O Hf Hf O O O O O O Hf Hf O Hf Hf Hf O O Hf O Hf O O Hf O Hf O O Hf Hf O Hf O O O O O O Hf O O O O Hf O Hf O O Dy O Mo O O O Mo O O O O O Mo O Dy O O O O O O O O Mo Mo O Mo O O", "tags": "01100001000110100010110101011010010101101011100000010111000111101101010122212111112121121221121211112112222111212221222222221211222111221122111111111111111111111111111111111", "positions_angstrom": [[4.136, 7.156, 6.606], [7.688, 9.611, 12.03], [7.718, 2.868, 11.512], [8.192, 3.64, 8.924], [0.783, 10.255, 6.258], [3.46, 0.611, 9.29], [5.888, 6.121, 8.825], [4.898, 6.085, 11.939], [10.328, 5.417, 8.203], [1.398, 2.364, 6.751], [1.23, 7.497, 6.177], [3.138, 7.526, 13.586], [9.242, 10.309, 12.197], [1.045, 3.868, 6.328], [2.889, 2.826, 10.507], [9.166, 0.664, 9.123], [3.33, 0.616, 7.683], [4.938, 7.411, 9.221], [6.248, 6.444, 12.778], [4.761, 0.127, 7.143], [5.846, 1.823, 13.134], [0.202, 2.598, 12.796], [5.347, 4.935, 7.802], [3.166, 0.552, 11.956], [4.253, 4.158, 8.712], [4.431, 8.522, 13.609], [7.31, 9.97, 7.359], [1.214, 6.583, 10.276], [8.768, 6.983, 10.941], [4.71, 5.647, 6.487], [8.588, 3.777, 10.461], [0.608, 2.029, 8.132], [0.932, 1.259, 5.622], [1.043, 0.903, 10.437], [3.703, 7.352, 8.165], [4.851, 4.631, 11.252], [5.804, 9.42, 7.427], [5.43, 2.312, 10.43], [1.353, 3.755, 13.234], [8.168, 1.87, 6.977], [10.423, 1.65, 9.538], [9.794, 10.191, 6.854], [7.167, 9.325, 13.51], [6.891, 0.297, 11.268], [3.672, 6.101, 12.997], [0.265, 6.257, 5.734], [1.03, 7.616, 7.806], [5.348, 8.243, 6.359], [2.071, 10.156, 7.276], [5.714, 8.797, 8.931], [7.937, 3.423, 7.351], [10.022, 2.992, 10.38], [8.584, 0.428, 7.601], [2.66, 1.183, 10.591], [4.331, 3.508, 10.211], [0.936, 6.634, 11.891], [6.418, 3.913, 7.174], [10.377, 4.962, 6.641], [2.784, 7.264, 5.749], [4.593, 7.217, 10.783], [9.896, 7.1, 12.103], [0.817, 3.992, 14.786], [4.595, 8.937, 16.367], [0.256, 6.779, 8.972], [6.443, 1.833, 11.6], [7.725, 8.202, 11.212], [2.973, 2.084, 7.053], [9.383, 7.432, 9.502], [0.846, 8.879, 5.407], [8.464, 5.358, 10.877], [8.918, 4.305, 6.396], [4.003, 7.438, 16.126], [3.311, 0.291, 25.529], [9.931, 7.289, 24.066], [5.797, 2.039, 23.766], [5.6, 5.39, 21.127], [5.794, 5.538, 23.773], [7.773, 7.658, 15.838], [2.622, 2.158, 15.991], [1.822, 7.513, 21.776], [7.055, 6.66, 21.232], [8.426, 1.559, 14.27], [0.545, 9.037, 23.773], [5.189, 6.514, 15.566], [0.543, 5.54, 23.779], [8.607, 5.537, 21.428], [8.738, 4.417, 19.646], [2.018, 2.04, 25.158], [4.055, 1.834, 17.635], [8.559, 3.788, 25.534], [8.52, 2.044, 23.57], [9.662, 7.287, 18.423], [1.873, 0.09, 21.602], [3.273, 2.046, 23.574], [9.732, 0.467, 21.944], [9.93, 3.789, 24.063], [3.069, 2.2, 21.483], [7.056, 4.014, 21.704], [6.239, 7.713, 14.291], [8.212, 2.36, 21.402], [5.795, 9.038, 23.77], [9.806, 7.151, 21.628], [1.125, 5.748, 19.959], [3.271, 9.037, 23.577], [3.309, 3.788, 25.532], [8.517, 5.538, 23.577], [2.017, 5.538, 25.162], [0.528, 7.608, 20.091], [4.384, 7.09, 21.917], [3.989, 9.179, 18.294], [2.016, 9.037, 25.161], [7.268, 3.759, 18.336], [8.559, 0.292, 25.524], [8.558, 7.289, 25.536], [7.266, 9.037, 25.158], [6.041, 5.176, 19.13], [9.934, 0.289, 24.057], [6.118, 3.788, 25.583], [3.268, 5.538, 23.576], [7.268, 2.04, 25.154], [3.308, 7.288, 25.531], [4.683, 0.29, 24.059], [6.12, 0.291, 25.584], [0.868, 3.787, 25.59], [2.551, 5.626, 21.586], [7.266, 5.538, 25.161], [9.69, 3.729, 21.938], [4.174, 5.045, 18.126], [0.87, 0.29, 25.584], [0.868, 7.291, 25.593], [6.118, 7.289, 25.586], [6.897, 2.218, 19.688], [4.449, 0.443, 21.844], [2.938, 0.22, 17.869], [4.68, 3.788, 24.058], [8.52, 9.035, 23.575], [4.368, 3.825, 21.966], [4.977, 9.293, 20.128], [0.546, 2.041, 23.77], [4.68, 7.287, 24.06], [9.63, 1.837, 19.922], [3.335, 8.887, 21.46], [1.612, 1.81, 19.945], [1.81, 3.757, 21.569], [3.737, 1.285, 13.83], [0.384, 3.717, 17.444], [8.966, 6.704, 16.82], [2.864, 3.45, 18.226], [8.153, 5.123, 17.056], [7.62, 2.359, 16.689], [1.744, 3.71, 16.34], [6.534, 3.9, 14.776], [7.059, 0.462, 21.313], [10.297, 6.443, 15.821], [0.508, 0.365, 14.361], [5.356, 3.498, 17.464], [5.666, 0.636, 20.238], [0.037, 9.636, 19.567], [0.436, 3.698, 19.717], [5.177, 1.508, 15.686], [5.54, 0.346, 18.368], [1.817, 7.76, 12.662], [4.324, 1.955, 19.854], [3.721, 7.064, 17.709], [3.764, 5.46, 20.027], [2.871, 5.053, 16.344], [2.777, 3.093, 13.33], [6.753, 2.289, 15.143], [9.869, 1.085, 13.35], [2.688, 7.437, 15.154], [0.368, 0.532, 20.557], [1.106, 5.099, 12.409], [2.491, 8.557, 19.628]]}, "structure_after_r2SCAN": {"cell_angstrom": [10.5, 10.5, 31.0], "elements": "Si Si O O Si O O Si O Si Si Si O O O O Si Si O O O O Si O O O O O Si O Si O O O O O Si O Si O Si O O O O O O O O O Si O Si Si Si Si O Si O O O O O Si Si O O O O O O Si O Hf O Hf O O O O O O O O O Hf O Hf Hf O O O O O O Hf Hf O Hf Hf O O O O O O Hf Hf O Hf Hf Hf O O Hf O Hf O O Hf O Hf O O Hf Hf O Hf O O O O O O Hf O O O O Hf O Hf O O Dy O Mo O O O Mo O O O O O Mo O Dy O O O O O O O O Mo Mo O Mo O O", "tags": "01100001000110100010110101011010010101101011100000010111000111101101010122212111112121121221121211112112222111212221222222221211222111221122111111111111111111111111111111111", "positions_angstrom": [[4.136, 7.156, 6.606], [7.701, 9.737, 12.028], [7.69, 2.928, 11.532], [8.192, 3.64, 8.924], [0.783, 10.255, 6.258], [3.46, 0.611, 9.29], [5.888, 6.121, 8.825], [4.897, 6.099, 11.948], [10.328, 5.417, 8.203], [1.398, 2.364, 6.751], [1.23, 7.497, 6.177], [3.162, 7.684, 13.501], [9.194, 10.474, 12.325], [1.045, 3.868, 6.328], [2.871, 2.816, 10.518], [9.166, 0.664, 9.123], [3.33, 0.616, 7.683], [4.938, 7.411, 9.221], [6.282, 6.489, 12.707], [4.761, 0.127, 7.143], [5.766, 1.876, 13.104], [0.053, 2.654, 12.878], [5.347, 4.935, 7.802], [3.175, 0.501, 11.908], [4.253, 4.158, 8.712], [4.404, 8.75, 13.472], [7.31, 9.97, 7.359], [1.233, 6.493, 10.232], [8.822, 6.993, 10.99], [4.71, 5.647, 6.487], [8.584, 3.795, 10.461], [0.608, 2.029, 8.132], [0.932, 1.259, 5.622], [1.033, 0.897, 10.43], [3.703, 7.352, 8.165], [4.742, 4.639, 11.3], [5.804, 9.42, 7.427], [5.43, 2.363, 10.398], [1.33, 3.706, 13.298], [8.168, 1.87, 6.977], [10.418, 1.654, 9.541], [9.794, 10.191, 6.854], [7.061, 9.533, 13.481], [6.897, 0.373, 11.211], [3.797, 6.22, 13.144], [0.265, 6.257, 5.734], [1.03, 7.616, 7.806], [5.348, 8.243, 6.359], [2.071, 10.156, 7.276], [5.714, 8.797, 8.931], [7.937, 3.423, 7.351], [10.008, 2.99, 10.397], [8.584, 0.428, 7.601], [2.644, 1.173, 10.579], [4.295, 3.52, 10.214], [1.012, 6.539, 11.845], [6.418, 3.913, 7.174], [10.377, 4.962, 6.641], [2.784, 7.264, 5.749], [4.568, 7.21, 10.779], [9.975, 6.984, 12.131], [0.69, 4.214, 14.73], [3.801, 9.744, 16.308], [0.256, 6.779, 8.972], [6.411, 1.893, 11.594], [7.853, 8.274, 11.328], [2.973, 2.084, 7.053], [9.418, 7.462, 9.548], [0.846, 8.879, 5.407], [8.457, 5.382, 10.864], [8.918, 4.305, 6.396], [3.77, 8.137, 16.111], [2.627, 0.843, 25.621], [9.247, 7.841, 24.158], [5.113, 2.591, 23.858], [5.007, 5.938, 21.218], [5.111, 6.09, 23.865], [7.903, 7.834, 15.477], [2.271, 2.735, 16.179], [1.196, 8.061, 21.829], [6.452, 7.196, 21.327], [8.2, 1.814, 14.43], [-0.138, 9.589, 23.865], [5.161, 7.418, 15.744], [-0.141, 6.092, 23.871], [8.004, 6.058, 21.507], [8.177, 4.971, 19.715], [1.334, 2.592, 25.25], [3.544, 2.418, 17.76], [7.875, 4.34, 25.626], [7.836, 2.596, 23.662], [9.231, 7.773, 18.334], [1.169, 0.515, 21.698], [2.589, 2.598, 23.666], [9.059, 1.04, 22.034], [9.246, 4.341, 24.155], [2.446, 2.783, 21.581], [6.434, 4.527, 21.749], [6.244, 7.862, 14.139], [7.618, 2.869, 21.484], [5.112, 9.59, 23.862], [9.192, 7.668, 21.637], [0.558, 6.286, 19.994], [2.587, 9.589, 23.669], [2.625, 4.34, 25.624], [7.833, 6.09, 23.669], [1.333, 6.09, 25.254], [-0.051, 8.143, 20.139], [3.748, 7.646, 22.018], [3.362, 9.778, 18.365], [1.333, 9.589, 25.253], [6.729, 4.254, 18.426], [7.876, 0.843, 25.616], [7.874, 7.841, 25.628], [6.582, 9.589, 25.25], [5.505, 5.668, 19.235], [9.25, 0.841, 24.149], [5.434, 4.34, 25.676], [2.584, 6.09, 23.668], [6.584, 2.592, 25.246], [2.624, 7.84, 25.623], [4.0, 0.841, 24.151], [5.436, 0.843, 25.676], [0.184, 4.339, 25.682], [1.952, 6.18, 21.639], [6.582, 6.089, 25.253], [9.057, 4.265, 22.034], [3.67, 5.627, 18.215], [0.187, 0.842, 25.676], [0.184, 7.843, 25.685], [5.434, 7.841, 25.678], [6.353, 2.702, 19.738], [3.753, 0.978, 21.929], [2.352, 0.865, 18.103], [3.996, 4.34, 24.15], [7.836, 9.587, 23.668], [3.703, 4.418, 22.052], [4.349, 9.856, 20.218], [-0.138, 2.593, 23.862], [3.997, 7.839, 24.152], [9.032, 2.381, 19.995], [2.707, 9.433, 21.539], [1.016, 2.327, 20.108], [1.185, 4.332, 21.64], [3.788, 1.029, 13.818], [-0.096, 4.03, 17.505], [8.777, 6.946, 16.789], [2.36, 4.027, 18.393], [7.708, 5.566, 17.122], [7.218, 2.875, 16.782], [1.312, 4.23, 16.465], [6.278, 4.223, 14.654], [6.363, 1.046, 21.499], [10.236, 6.352, 16.14], [0.207, 0.53, 14.652], [4.839, 4.045, 17.516], [5.044, 1.185, 20.344], [-0.608, 10.154, 19.646], [-0.132, 4.216, 19.756], [4.921, 1.946, 15.673], [4.964, 0.879, 18.46], [1.89, 7.735, 12.498], [3.801, 2.557, 20.009], [3.467, 7.686, 17.676], [3.204, 6.089, 20.083], [2.407, 5.622, 16.497], [2.622, 2.822, 13.465], [6.507, 2.652, 15.18], [9.657, 1.249, 13.56], [2.612, 7.767, 15.027], [-0.272, 1.043, 20.659], [1.298, 5.023, 12.369], [1.911, 9.058, 19.66]]}, "notes_on_the_results": {"known_limit": "Where our DFT code holds a lanthanide's 4f shell in the core, it uses pslibrary's PAW files with an added f projector. That projector was set by agreement with VASP, so a repeat in VASP isn't wholly independent. "}, "run_times": ["melt and quench of 2 cells with the learned potential PET-MAD, 64 runs (173 atoms): 3,286 to 8,444 s each on 4 vCPUs (AMD EPYC, Intel Xeon).", "r²SCAN relaxation in our DFT code, 126 runs (173 atoms): 131 to 970 s each on 16 vCPUs (AMD EPYC, Intel Xeon).", "HSE06 single point in our DFT code, 4 runs (173 atoms): 811 to 1,374 s each on 16 vCPUs (AMD EPYC, Intel Xeon)."]}